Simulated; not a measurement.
{"material": "amorphous Y₀.₉La₀.₁O₁.₅ on Si", "family": "amorphous oxides melted in DFT on cubic channels", "design": {"channel": "Si", "host": "Y", "guest": "La", "share": 0.1, "nitrogen": 0}, "what": "one periodic stack of partly crystallised Y₀.₉La₀.₁O₁.₅ and Si(001), with two interfaces", "formula": "La4Y38O79Si88", "method": "A stack is periodic, with two abrupt interfaces on Si(001), and has no native oxide, interlayer, hydrogen or fixed charge. The insulator has just enough extra anions to take the electrons of the faces' cut bonds. The insulator was first melted and quenched between the faces by the learned potential PET-MAD. It was melted again by Langevin dynamics in r²SCAN (420 eV, Γ point, steps of 3 fs, every mass set to 25 u), for 3.6 ps at 4500 K, and cooled over 8.1 ps. The channel was held as the potential had left it, and its outer three planes were freed below 1100 K. Then r²SCAN relaxed it for up to about eight steps at one k-point, with the channel's inner planes held, and lined up the two sides by the potentials at their atoms. The insulator's edges are medians over 6 cells of the glass alone, which PET-MAD quenched and r²SCAN relaxed. They are from PBE0 with 1/ε∞ of exact exchange, in one snapshot of PET-MAD's zero-point and 300 K vibrations. The channel's edges are HSE06's at r²SCAN's lattice, with the valence edge raised as spin–orbit coupling raises r²SCAN's. The code is our DFT code, but for the channel's lattice and spin–orbit shift and the glass's ε∞, which are VASP's.", "check_against_measurements": {"summary": "This method failed its check, on eight pairs whose measured values were already known, all by internal photoemission in one group. The insulator's conduction edge over the channel's valence edge was 0.46 eV off about its mean miss (root mean square), where 0.35 was asked. The same stacks gave about 0.6 without the DFT melt, and one value for every pair would give 0.22. The edge lay 0.4 eV too low on silicon, on average, with ZrO₂'s 0.9 eV too low, and 0.4 eV too high on Ge and GaAs. Barriers for holes weren't scored. The channel's gap, which the barrier for electrons subtracts, is unchecked, as are the density, the permittivity and the bonds.", "properties": {}}, "caveats": ["The channel's faces keep much of the shape that the potential gave them. In trials, about three quarters of silicon's bonds to the insulator outlasted the DFT melt, and a third of Ge's and GaAs's. A silica-rich glass may melt only in part, as half or more of a silica layer's bonds outlasted it too.", "A stack has a gap if r²SCAN gives it over 0.3 eV at its one k-point. The others are averaged in, and the mean is unsound if they are the majority.", "By our own rule, a cell is partly crystallised if its cations' strongest Bragg peak is over half a perfect crystal's. Glassy ones have 0.15 to 0.4 of it, and some lie between.", "The hybrid's gaps of these glasses can miss those of real films by about 2 eV either way. Silica's is 9.9 eV against a measured 8.9 (Afanas'ev and Stesmans, 2000)."], "against_photoemission": "This very pair wasn't compared. In the check's Y₂O₃ on Si, the insulator's conduction edge over the channel's valence edge is 0.25 eV below the median of 2 series of measurements (whose values span 0.4 eV), and the barrier for holes is within 0.1 eV of the median of 2 series of measurements (whose values span 0.8 eV). This design may miss by another amount.", "this_stack": {"electron_barrier_ev": 1.813, "hole_barrier_ev": 2.63, "r2scan_gap_at_one_k_point_ev": 1.145}, "mean_of_all_stacks": {"electron_barrier_ev": 1.604, "hole_barrier_ev": 2.84, "percent_with_a_gap": 100.0}, "partly_crystallised": true, "strongest_bragg_peak_of_the_cations": 0.519, "mean_atom_of_the_channel_faces": {"bonds_to_insulator_anions": 2.0, "bonds_to_insulator_cations": 0.0, "bonds_along_the_face": 0.0, "share_with_under_four_bonds": 0.0}, "largest_force_left_ev_angstrom": 0.031, "without_the_dft_melt": {"electron_barrier_ev": 2.066, "hole_barrier_ev": 2.377}, "share_of_face_bonds_that_outlasted_the_dft_melt": 0.88, "share_of_insulator_bonds_that_outlasted_it": 0.25, "oxygen_oxygen_bonds": 0, "structure_from_learned_potential": {"lattice_angstrom": [[10.88, 0.0, 0.0], [0.0, 10.88, 0.0], [0.0, 0.0, 30.713]], "sites_fractional": [["Si", 0.9891, 0.9831, 0.444], ["Si", 0.2802, 0.2888, 0.4444], ["Si", 0.0204, 0.5221, 0.4464], ["Si", 0.2268, 0.7316, 0.4464], ["Si", 0.521, 0.0363, 0.439], ["Si", 0.7345, 0.2348, 0.443], ["Si", 0.4965, 0.4836, 0.441], ["Si", 0.7775, 0.7757, 0.4461], ["Si", 0.1285, 0.3833, 0.4008], ["Si", 0.3779, 0.1413, 0.3972], ["Si", 0.1264, 0.8732, 0.3997], ["Si", 0.3769, 0.6286, 0.4015], ["Si", 0.6303, 0.3734, 0.3966], ["Si", 0.8789, 0.125, 0.4003], ["Si", 0.6288, 0.8791, 0.4014], ["Si", 0.8791, 0.6295, 0.401], ["Si", 0.0036, 0.2528, 0.3562], ["Si", 0.2516, 0.0032, 0.3561], ["Si", 0.0016, 0.7518, 0.3543], ["Si", 0.2533, 0.5042, 0.3549], ["Si", 0.5036, 0.255, 0.3518], ["Si", 0.7527, 0.002, 0.3549], ["Si", 0.5022, 0.7525, 0.3563], ["Si", 0.7543, 0.5049, 0.3552], ["Si", 0.125, 0.125, 0.31], ["Si", 0.375, 0.375, 0.31], ["Si", 0.125, 0.625, 0.31], ["Si", 0.375, 0.875, 0.31], ["Si", 0.625, 0.125, 0.31], ["Si", 0.875, 0.375, 0.31], ["Si", 0.625, 0.625, 0.31], ["Si", 0.875, 0.875, 0.31], ["Si", 0.0, 0.0, 0.2657], ["Si", 0.25, 0.25, 0.2657], ["Si", 0.0, 0.5, 0.2657], ["Si", 0.25, 0.75, 0.2657], ["Si", 0.5, 0.0, 0.2657], ["Si", 0.75, 0.25, 0.2657], ["Si", 0.5, 0.5, 0.2657], ["Si", 0.75, 0.75, 0.2657], ["Si", 0.125, 0.375, 0.2214], ["Si", 0.375, 0.125, 0.2214], ["Si", 0.125, 0.875, 0.2214], ["Si", 0.375, 0.625, 0.2214], ["Si", 0.625, 0.375, 0.2214], ["Si", 0.875, 0.125, 0.2214], ["Si", 0.625, 0.875, 0.2214], ["Si", 0.875, 0.625, 0.2214], ["Si", 0.0, 0.25, 0.1771], ["Si", 0.25, 0.0, 0.1771], ["Si", 0.0, 0.75, 0.1771], ["Si", 0.25, 0.5, 0.1771], ["Si", 0.5, 0.25, 0.1771], ["Si", 0.75, 0.0, 0.1771], ["Si", 0.5, 0.75, 0.1771], ["Si", 0.75, 0.5, 0.1771], ["Si", 0.125, 0.125, 0.1328], ["Si", 0.375, 0.375, 0.1328], ["Si", 0.125, 0.625, 0.1328], ["Si", 0.375, 0.875, 0.1328], ["Si", 0.625, 0.125, 0.1328], ["Si", 0.875, 0.375, 0.1328], ["Si", 0.625, 0.625, 0.1328], ["Si", 0.875, 0.875, 0.1328], ["Si", 0.9992, 0.0002, 0.0862], ["Si", 0.2472, 0.2522, 0.0874], ["Si", 0.0013, 0.4998, 0.0876], ["Si", 0.2487, 0.7489, 0.0891], ["Si", 0.504, 0.9952, 0.0904], ["Si", 0.7516, 0.2496, 0.0879], ["Si", 0.4981, 0.5015, 0.0869], ["Si", 0.7502, 0.7498, 0.0868], ["Si", 0.1261, 0.3795, 0.0404], ["Si", 0.375, 0.1163, 0.0489], ["Si", 0.1268, 0.8706, 0.0434], ["Si", 0.3658, 0.6239, 0.0424], ["Si", 0.629, 0.3777, 0.0434], ["Si", 0.8723, 0.1254, 0.0406], ["Si", 0.6219, 0.8735, 0.0425], ["Si", 0.8779, 0.6256, 0.0425], ["Si", 0.9817, 0.2713, 0.9975], ["Si", 0.2774, 0.9739, 0.0025], ["Si", 0.0164, 0.7354, 0.9976], ["Si", 0.2245, 0.5267, 0.9923], ["Si", 0.5088, 0.2298, 0.0069], ["Si", 0.7194, 0.0218, 0.9974], ["Si", 0.4767, 0.7631, 0.9998], ["Si", 0.7757, 0.4835, 0.9972], ["Y", 0.5191, 0.758, 0.72], ["Y", 0.0782, 0.8831, 0.6934], ["O", 0.6519, 0.6237, 0.7535], ["O", 0.1518, 0.5393, 0.7384], ["O", 0.4866, 0.2152, 0.5607], ["O", 0.0377, 0.2207, 0.9521], ["O", 0.2833, 0.4791, 0.9465], ["O", 0.4492, 0.6281, 0.5618], ["O", 0.875, 0.374, 0.9821], ["O", 0.5374, 0.9125, 0.885], ["O", 0.9648, 0.7066, 0.6601], ["Y", 0.9732, 0.0404, 0.9126], ["O", 0.0079, 0.3171, 0.6787], ["Y", 0.7613, 0.7119, 0.6523], ["O", 0.1462, 0.0903, 0.8827], ["O", 0.5341, 0.691, 0.9585], ["Y", 0.3024, 0.3964, 0.7428], ["O", 0.6274, 0.1328, 0.46], ["O", 0.4787, 0.0635, 0.6557], ["O", 0.5142, 0.9735, 0.7398], ["O", 0.2797, 0.8402, 0.7125], ["O", 0.0002, 0.8169, 0.7564], ["Y", 0.0018, 0.525, 0.6941], ["O", 0.7376, 0.956, 0.789], ["O", 0.7535, 0.9771, 0.9481], ["Y", 0.2743, 0.5478, 0.8703], ["O", 0.4716, 0.5382, 0.8794], ["La", 0.8375, 0.3838, 0.8927], ["Y", 0.1664, 0.9191, 0.5793], ["O", 0.407, 0.136, 0.8953], ["Y", 0.157, 0.3055, 0.629], ["Y", 0.4715, 0.438, 0.5454], ["Y", 0.2642, 0.6888, 0.7648], ["O", 0.8762, 0.8866, 0.4614], ["O", 0.8995, 0.0327, 0.6951], ["Y", 0.7431, 0.4283, 0.7529], ["O", 0.5471, 0.7509, 0.6458], ["O", 0.0758, 0.0012, 0.6339], ["Y", 0.5099, 0.9562, 0.8111], ["Y", 0.5204, 0.4696, 0.9405], ["O", 0.8698, 0.0813, 0.5505], ["O", 0.3819, 0.8743, 0.9832], ["O", 0.1227, 0.3189, 0.7739], ["O", 0.6288, 0.965, 0.5445], ["O", 0.3926, 0.586, 0.7107], ["O", 0.114, 0.6268, 0.98], ["Y", 0.0324, 0.2042, 0.5269], ["O", 0.8419, 0.5752, 0.5808], ["O", 0.1255, 0.6246, 0.4582], ["O", 0.136, 0.6683, 0.8231], ["O", 0.9599, 0.7967, 0.9539], ["Y", 0.8137, 0.3881, 0.6166], ["O", 0.392, 0.3859, 0.4631], ["La", 0.3479, 0.6172, 0.6351], ["O", 0.3179, 0.259, 0.6814], ["Y", 0.7116, 0.0212, 0.7235], ["Y", 0.033, 0.4855, 0.8039], ["O", 0.0538, 0.0395, 0.4861], ["O", 0.7882, 0.4981, 0.675], ["O", 0.6114, 0.1298, 0.985], ["Y", 0.3504, 0.1054, 0.5302], ["O", 0.5712, 0.529, 0.4842], ["O", 0.5929, 0.4057, 0.7971], ["O", 0.4521, 0.7628, 0.7897], ["Y", 0.3154, 0.9415, 0.8954], ["O", 0.9696, 0.8829, 0.866], ["O", 0.4378, 0.9899, 0.4789], ["O", 0.7707, 0.894, 0.6144], ["O", 0.7085, 0.2039, 0.6202], ["O", 0.8263, 0.1597, 0.8881], ["O", 0.7263, 0.5309, 0.9498], ["O", 0.9611, 0.4718, 0.4912], ["O", 0.7245, 0.8199, 0.7101], ["O", 0.7376, 0.7253, 0.4949], ["O", 0.43, 0.2949, 0.9689], ["O", 0.2787, 0.7848, 0.4912], ["Y", 0.8237, 0.8855, 0.5418], ["O", 0.1846, 0.1414, 0.5686], ["Y", 0.8, 0.1509, 0.8153], ["Y", 0.0486, 0.713, 0.8919], ["O", 0.6663, 0.3968, 0.5614], ["Y", 0.5452, 0.5962, 0.8138], ["Y", 0.0819, 0.9221, 0.8069], ["O", 0.239, 0.7514, 0.8984], ["Y", 0.0339, 0.6511, 0.5951], ["O", 0.2274, 0.0345, 0.9582], ["La", 0.6862, 0.777, 0.9087], ["Y", 0.5501, 0.9286, 0.6113], ["Y", 0.7722, 0.5143, 0.5156], ["Y", 0.8063, 0.7513, 0.7744], ["O", 0.3747, 0.4026, 0.6067], ["O", 0.5988, 0.1354, 0.8341], ["O", 0.614, 0.3262, 0.9007], ["Y", 0.3437, 0.0621, 0.7171], ["O", 0.7797, 0.2904, 0.4896], ["O", 0.266, 0.3339, 0.8646], ["O", 0.1488, 0.0484, 0.7358], ["O", 0.2918, 0.9707, 0.8221], ["O", 0.8581, 0.3617, 0.8187], ["O", 0.7135, 0.6984, 0.843], ["Y", 0.4871, 0.2494, 0.6343], ["La", 0.4771, 0.7897, 0.5149], ["Y", 0.475, 0.2999, 0.8379], ["O", 0.1994, 0.7549, 0.6153], ["O", 0.3675, 0.2183, 0.7788], ["Y", 0.61, 0.1166, 0.9057], ["O", 0.7811, 0.2143, 0.7456], ["O", 0.8989, 0.5576, 0.759], ["Y", 0.1995, 0.1796, 0.819], ["O", 0.3777, 0.9293, 0.5672], ["O", 0.0114, 0.5145, 0.8784], ["O", 0.1317, 0.5031, 0.6323], ["O", 0.9966, 0.1033, 0.8039], ["O", 0.2272, 0.2381, 0.49], ["Y", 0.2533, 0.233, 0.9268], ["Y", 0.6852, 0.174, 0.5447], ["Y", 0.89, 0.0727, 0.6261], ["O", 0.9754, 0.2903, 0.5889], ["O", 0.0046, 0.8175, 0.5572], ["O", 0.3445, 0.5163, 0.8021], ["Y", 0.9973, 0.1831, 0.7334]]}, "structure_after_r2scan_melt": {"lattice_angstrom": [[10.88, 0.0, 0.0], [0.0, 10.88, 0.0], [0.0, 0.0, 30.713]], "sites_fractional": [["Si", 0.9927, 0.9784, 0.4432], ["Si", 0.269, 0.2613, 0.4434], ["Si", 0.0193, 0.5016, 0.4477], ["Si", 0.2212, 0.7269, 0.4428], ["Si", 0.5151, 0.0079, 0.4424], ["Si", 0.718, 0.2224, 0.4483], ["Si", 0.4737, 0.4685, 0.4408], ["Si", 0.7769, 0.766, 0.4421], ["Si", 0.1258, 0.3692, 0.3994], ["Si", 0.3794, 0.1221, 0.3989], ["Si", 0.1237, 0.8697, 0.3963], ["Si", 0.372, 0.6193, 0.4005], ["Si", 0.6211, 0.3644, 0.3999], ["Si", 0.875, 0.1252, 0.404], ["Si", 0.628, 0.8709, 0.3993], ["Si", 0.8772, 0.6136, 0.401], ["Si", 0.9958, 0.2483, 0.3562], ["Si", 0.2506, 0.9999, 0.3552], ["Si", 0.9964, 0.7448, 0.3534], ["Si", 0.2449, 0.4957, 0.3537], ["Si", 0.4995, 0.2489, 0.3532], ["Si", 0.7512, 0.0002, 0.3553], ["Si", 0.4965, 0.7495, 0.3559], ["Si", 0.746, 0.4956, 0.3567], ["Si", 0.125, 0.125, 0.31], ["Si", 0.375, 0.375, 0.31], ["Si", 0.125, 0.625, 0.31], ["Si", 0.375, 0.875, 0.31], ["Si", 0.625, 0.125, 0.31], ["Si", 0.875, 0.375, 0.31], ["Si", 0.625, 0.625, 0.31], ["Si", 0.875, 0.875, 0.31], ["Si", 0.0, 0.0, 0.2657], ["Si", 0.25, 0.25, 0.2657], ["Si", 0.0, 0.5, 0.2657], ["Si", 0.25, 0.75, 0.2657], ["Si", 0.5, 0.0, 0.2657], ["Si", 0.75, 0.25, 0.2657], ["Si", 0.5, 0.5, 0.2657], ["Si", 0.75, 0.75, 0.2657], ["Si", 0.125, 0.375, 0.2214], ["Si", 0.375, 0.125, 0.2214], ["Si", 0.125, 0.875, 0.2214], ["Si", 0.375, 0.625, 0.2214], ["Si", 0.625, 0.375, 0.2214], ["Si", 0.875, 0.125, 0.2214], ["Si", 0.625, 0.875, 0.2214], ["Si", 0.875, 0.625, 0.2214], ["Si", 0.0, 0.25, 0.1771], ["Si", 0.25, 0.0, 0.1771], ["Si", 0.0, 0.75, 0.1771], ["Si", 0.25, 0.5, 0.1771], ["Si", 0.5, 0.25, 0.1771], ["Si", 0.75, 0.0, 0.1771], ["Si", 0.5, 0.75, 0.1771], ["Si", 0.75, 0.5, 0.1771], ["Si", 0.125, 0.125, 0.1328], ["Si", 0.375, 0.375, 0.1328], ["Si", 0.125, 0.625, 0.1328], ["Si", 0.375, 0.875, 0.1328], ["Si", 0.625, 0.125, 0.1328], ["Si", 0.875, 0.375, 0.1328], ["Si", 0.625, 0.625, 0.1328], ["Si", 0.875, 0.875, 0.1328], ["Si", 0.0018, 0.9981, 0.0881], ["Si", 0.2533, 0.2484, 0.0871], ["Si", 0.0014, 0.4998, 0.0885], ["Si", 0.2543, 0.7424, 0.0905], ["Si", 0.4989, 0.0037, 0.0881], ["Si", 0.7461, 0.2559, 0.0868], ["Si", 0.5031, 0.4956, 0.0863], ["Si", 0.7519, 0.751, 0.0882], ["Si", 0.1324, 0.379, 0.0442], ["Si", 0.3738, 0.1184, 0.0415], ["Si", 0.1294, 0.8679, 0.0461], ["Si", 0.3796, 0.6258, 0.0423], ["Si", 0.6298, 0.3803, 0.0374], ["Si", 0.8775, 0.132, 0.0433], ["Si", 0.6321, 0.8866, 0.0457], ["Si", 0.88, 0.6252, 0.0436], ["Si", 0.9924, 0.2696, 0.0005], ["Si", 0.2692, 0.9602, 0.0005], ["Si", 0.024, 0.7312, 0.999], ["Si", 0.2313, 0.5221, 0.9977], ["Si", 0.5097, 0.2298, 0.9967], ["Si", 0.7333, 0.0332, 0.9987], ["Si", 0.492, 0.7768, 0.0044], ["Si", 0.7888, 0.4874, 0.9946], ["Y", 0.548, 0.8278, 0.7324], ["Y", 0.8459, 0.8142, 0.7158], ["O", 0.4262, 0.7196, 0.7828], ["O", 0.8883, 0.1497, 0.6672], ["O", 0.6867, 0.9469, 0.5474], ["O", 0.0452, 0.2117, 0.9545], ["O", 0.2688, 0.475, 0.9498], ["O", 0.6287, 0.5653, 0.5607], ["O", 0.8959, 0.3794, 0.9828], ["O", 0.7635, 0.5211, 0.8119], ["O", 0.8371, 0.5323, 0.6069], ["Y", 0.9023, 0.1209, 0.9054], ["O", 0.9942, 0.7184, 0.5534], ["Y", 0.6948, 0.9269, 0.6216], ["O", 0.5068, 0.2157, 0.7148], ["O", 0.5613, 0.7399, 0.9595], ["Y", 0.3644, 0.7346, 0.6177], ["O", 0.6108, 0.1146, 0.4611], ["O", 0.3365, 0.2651, 0.6453], ["O", 0.5153, 0.299, 0.8586], ["O", 0.9128, 0.3011, 0.8772], ["O", 0.6013, 0.6443, 0.7051], ["Y", 0.9716, 0.6795, 0.6227], ["O", 0.3991, 0.0424, 0.8836], ["O", 0.7948, 0.9833, 0.9537], ["Y", 0.071, 0.8226, 0.8866], ["O", 0.0641, 0.6236, 0.8724], ["La", 0.0413, 0.4417, 0.9094], ["Y", 0.3057, 0.1814, 0.7148], ["O", 0.0636, 0.8015, 0.8082], ["Y", 0.2295, 0.4422, 0.6285], ["Y", 0.1722, 0.6324, 0.5379], ["Y", 0.2332, 0.6649, 0.8138], ["O", 0.3931, 0.1309, 0.5432], ["O", 0.7216, 0.2268, 0.7807], ["Y", 0.7276, 0.5092, 0.7353], ["O", 0.3072, 0.9004, 0.5795], ["O", 0.9166, 0.306, 0.5777], ["Y", 0.4357, 0.7859, 0.9033], ["Y", 0.3835, 0.4246, 0.8906], ["O", 0.3798, 0.788, 0.6892], ["O", 0.3819, 0.8678, 0.9828], ["O", 0.2232, 0.9805, 0.763], ["O", 0.7458, 0.7304, 0.492], ["O", 0.6885, 0.9458, 0.6983], ["O", 0.1212, 0.6213, 0.9846], ["Y", 0.0821, 0.2748, 0.5387], ["O", 0.899, 0.9342, 0.5972], ["O", 0.1265, 0.6105, 0.4605], ["O", 0.2203, 0.0322, 0.6708], ["O", 0.9791, 0.7859, 0.9521], ["Y", 0.881, 0.3584, 0.6489], ["O", 0.3724, 0.3658, 0.46], ["La", 0.3969, 0.5589, 0.7222], ["O", 0.9011, 0.6334, 0.7394], ["Y", 0.0266, 0.0332, 0.6354], ["Y", 0.0557, 0.4988, 0.7292], ["O", 0.0347, 0.2045, 0.7934], ["O", 0.5617, 0.7788, 0.6055], ["O", 0.6242, 0.1312, 0.9791], ["Y", 0.2618, 0.9927, 0.5168], ["O", 0.527, 0.5312, 0.484], ["O", 0.6857, 0.4098, 0.6677], ["O", 0.4653, 0.6038, 0.8806], ["Y", 0.0435, 0.0062, 0.7961], ["O", 0.0667, 0.0332, 0.8721], ["O", 0.448, 0.9446, 0.4834], ["O", 0.8629, 0.9814, 0.7654], ["O", 0.7912, 0.7516, 0.6503], ["O", 0.7316, 0.0812, 0.8719], ["O", 0.7712, 0.5571, 0.9493], ["O", 0.9762, 0.4424, 0.494], ["O", 0.5572, 0.0934, 0.6178], ["O", 0.882, 0.8755, 0.4521], ["O", 0.4481, 0.2585, 0.9491], ["O", 0.2428, 0.7894, 0.49], ["Y", 0.8848, 0.8747, 0.531], ["O", 0.0387, 0.9936, 0.494], ["Y", 0.1971, 0.3282, 0.8059], ["Y", 0.9166, 0.6546, 0.8147], ["O", 0.2126, 0.424, 0.5579], ["Y", 0.5782, 0.6244, 0.8201], ["Y", 0.1991, 0.8472, 0.7117], ["O", 0.5435, 0.9787, 0.7867], ["Y", 0.3323, 0.0803, 0.6104], ["O", 0.1954, 0.9797, 0.9555], ["La", 0.7596, 0.7674, 0.928], ["Y", 0.5402, 0.2835, 0.6455], ["Y", 0.7845, 0.4294, 0.5448], ["Y", 0.7191, 0.9243, 0.8236], ["O", 0.3747, 0.6422, 0.5506], ["O", 0.709, 0.7605, 0.7783], ["O", 0.2053, 0.3106, 0.8805], ["Y", 0.3677, 0.9858, 0.814], ["O", 0.1808, 0.6447, 0.6132], ["O", 0.0189, 0.8533, 0.6798], ["O", 0.8807, 0.3744, 0.7274], ["O", 0.8655, 0.8138, 0.8639], ["O", 0.3431, 0.1844, 0.7908], ["O", 0.6051, 0.8125, 0.8695], ["Y", 0.4595, 0.4609, 0.5476], ["La", 0.5515, 0.7608, 0.5277], ["Y", 0.8799, 0.3314, 0.8051], ["O", 0.5972, 0.3223, 0.5727], ["O", 0.5463, 0.4724, 0.7697], ["Y", 0.5609, 0.1502, 0.8993], ["O", 0.0396, 0.4762, 0.8015], ["O", 0.2338, 0.3695, 0.7308], ["Y", 0.5305, 0.2772, 0.7868], ["O", 0.1435, 0.1195, 0.58], ["O", 0.2698, 0.8188, 0.8614], ["O", 0.0454, 0.4681, 0.6573], ["O", 0.3127, 0.481, 0.8246], ["O", 0.2011, 0.197, 0.4839], ["Y", 0.2216, 0.1291, 0.9106], ["Y", 0.6595, 0.6022, 0.6321], ["Y", 0.5877, 0.1312, 0.5445], ["O", 0.7424, 0.2723, 0.4976], ["O", 0.4202, 0.52, 0.6375], ["O", 0.1988, 0.6467, 0.7396], ["Y", 0.7678, 0.1222, 0.724]]}, "structure_after_r2scan": {"lattice_angstrom": [[10.88, 0.0, 0.0], [0.0, 10.88, 0.0], [0.0, 0.0, 30.713]], "sites_fractional": [["Si", 0.9886, 0.9834, 0.4429], ["Si", 0.2687, 0.2654, 0.4431], ["Si", 0.0189, 0.5066, 0.448], ["Si", 0.2165, 0.7315, 0.4431], ["Si", 0.5137, 0.0104, 0.4415], ["Si", 0.7138, 0.2289, 0.4485], ["Si", 0.4697, 0.4766, 0.4411], ["Si", 0.7759, 0.7683, 0.4418], ["Si", 0.1262, 0.3739, 0.4], ["Si", 0.3757, 0.124, 0.3986], ["Si", 0.1213, 0.8737, 0.3968], ["Si", 0.3666, 0.626, 0.4001], ["Si", 0.6182, 0.3701, 0.3999], ["Si", 0.8717, 0.1314, 0.4042], ["Si", 0.6271, 0.8721, 0.3988], ["Si", 0.8778, 0.6164, 0.4017], ["Si", 0.9977, 0.2499, 0.3562], ["Si", 0.2502, 0.9992, 0.3543], ["Si", 0.9958, 0.7452, 0.3541], ["Si", 0.2471, 0.5001, 0.3542], ["Si", 0.4986, 0.2481, 0.3534], ["Si", 0.7527, 0.0025, 0.3556], ["Si", 0.4977, 0.7482, 0.3554], ["Si", 0.748, 0.4968, 0.3561], ["Si", 0.125, 0.125, 0.31], ["Si", 0.375, 0.375, 0.31], ["Si", 0.125, 0.625, 0.31], ["Si", 0.375, 0.875, 0.31], ["Si", 0.625, 0.125, 0.31], ["Si", 0.875, 0.375, 0.31], ["Si", 0.625, 0.625, 0.31], ["Si", 0.875, 0.875, 0.31], ["Si", 0.0, 0.0, 0.2657], ["Si", 0.25, 0.25, 0.2657], ["Si", 0.0, 0.5, 0.2657], ["Si", 0.25, 0.75, 0.2657], ["Si", 0.5, 0.0, 0.2657], ["Si", 0.75, 0.25, 0.2657], ["Si", 0.5, 0.5, 0.2657], ["Si", 0.75, 0.75, 0.2657], ["Si", 0.125, 0.375, 0.2214], ["Si", 0.375, 0.125, 0.2214], ["Si", 0.125, 0.875, 0.2214], ["Si", 0.375, 0.625, 0.2214], ["Si", 0.625, 0.375, 0.2214], ["Si", 0.875, 0.125, 0.2214], ["Si", 0.625, 0.875, 0.2214], ["Si", 0.875, 0.625, 0.2214], ["Si", 0.0, 0.25, 0.1771], ["Si", 0.25, 0.0, 0.1771], ["Si", 0.0, 0.75, 0.1771], ["Si", 0.25, 0.5, 0.1771], ["Si", 0.5, 0.25, 0.1771], ["Si", 0.75, 0.0, 0.1771], ["Si", 0.5, 0.75, 0.1771], ["Si", 0.75, 0.5, 0.1771], ["Si", 0.125, 0.125, 0.1328], ["Si", 0.375, 0.375, 0.1328], ["Si", 0.125, 0.625, 0.1328], ["Si", 0.375, 0.875, 0.1328], ["Si", 0.625, 0.125, 0.1328], ["Si", 0.875, 0.375, 0.1328], ["Si", 0.625, 0.625, 0.1328], ["Si", 0.875, 0.875, 0.1328], ["Si", 0.9994, 0.0001, 0.0874], ["Si", 0.2525, 0.2472, 0.0871], ["Si", 0.0023, 0.4994, 0.0886], ["Si", 0.2526, 0.7461, 0.0896], ["Si", 0.4977, 0.0038, 0.0887], ["Si", 0.7476, 0.2549, 0.0872], ["Si", 0.5041, 0.4972, 0.086], ["Si", 0.7511, 0.7508, 0.0878], ["Si", 0.1322, 0.3778, 0.0437], ["Si", 0.3724, 0.1201, 0.0403], ["Si", 0.1261, 0.8682, 0.0459], ["Si", 0.3781, 0.6249, 0.0432], ["Si", 0.6306, 0.3792, 0.0371], ["Si", 0.8758, 0.1316, 0.0435], ["Si", 0.6309, 0.887, 0.0454], ["Si", 0.8784, 0.6256, 0.044], ["Si", 0.9926, 0.2681, 0.0003], ["Si", 0.2669, 0.9601, 0.9994], ["Si", 0.0222, 0.7311, 0.9997], ["Si", 0.2325, 0.5236, 0.9978], ["Si", 0.5125, 0.233, 0.9966], ["Si", 0.7313, 0.033, 0.9985], ["Si", 0.4913, 0.774, 0.0049], ["Si", 0.7904, 0.4861, 0.9941], ["Y", 0.5451, 0.8356, 0.7326], ["Y", 0.8449, 0.8206, 0.7165], ["O", 0.427, 0.7276, 0.783], ["O", 0.8842, 0.1543, 0.6665], ["O", 0.6918, 0.9559, 0.5477], ["O", 0.0468, 0.2128, 0.9543], ["O", 0.2673, 0.4766, 0.9497], ["O", 0.6289, 0.5747, 0.561], ["O", 0.8958, 0.3774, 0.9825], ["O", 0.7678, 0.5246, 0.8126], ["O", 0.8437, 0.5401, 0.6081], ["Y", 0.8998, 0.1276, 0.9045], ["O", 0.9935, 0.7245, 0.5499], ["Y", 0.6957, 0.9329, 0.6222], ["O", 0.506, 0.2254, 0.7147], ["O", 0.5584, 0.7364, 0.9599], ["Y", 0.3634, 0.7466, 0.6171], ["O", 0.6119, 0.1166, 0.4609], ["O", 0.3357, 0.2717, 0.6454], ["O", 0.5206, 0.309, 0.8595], ["O", 0.9154, 0.31, 0.8783], ["O", 0.6009, 0.6531, 0.7045], ["Y", 0.9679, 0.7068, 0.6199], ["O", 0.3962, 0.0536, 0.8838], ["O", 0.7952, 0.9863, 0.9539], ["Y", 0.0732, 0.8277, 0.8871], ["O", 0.0698, 0.6307, 0.873], ["La", 0.0463, 0.4488, 0.9097], ["Y", 0.3047, 0.1901, 0.7158], ["O", 0.0652, 0.8085, 0.8081], ["Y", 0.2335, 0.4488, 0.6286], ["Y", 0.1737, 0.6396, 0.539], ["Y", 0.235, 0.6712, 0.814], ["O", 0.3973, 0.1333, 0.5434], ["O", 0.7203, 0.2387, 0.78], ["Y", 0.73, 0.5155, 0.7364], ["O", 0.302, 0.9062, 0.5785], ["O", 0.9172, 0.312, 0.577], ["Y", 0.4343, 0.7981, 0.9041], ["Y", 0.3862, 0.4333, 0.8904], ["O", 0.3789, 0.7952, 0.6885], ["O", 0.3804, 0.8648, 0.984], ["O", 0.2224, 0.9845, 0.7638], ["O", 0.7465, 0.736, 0.4923], ["O", 0.686, 0.9528, 0.6974], ["O", 0.1186, 0.6199, 0.986], ["Y", 0.0844, 0.2828, 0.5393], ["O", 0.905, 0.9239, 0.5989], ["O", 0.1256, 0.614, 0.4605], ["O", 0.2185, 0.0409, 0.6712], ["O", 0.9765, 0.785, 0.9532], ["Y", 0.8841, 0.3637, 0.6482], ["O", 0.3708, 0.3703, 0.4604], ["La", 0.3982, 0.5653, 0.7228], ["O", 0.9044, 0.6407, 0.7396], ["Y", 0.0282, 0.0409, 0.6359], ["Y", 0.0568, 0.5, 0.7291], ["O", 0.0371, 0.2111, 0.794], ["O", 0.5615, 0.7884, 0.6059], ["O", 0.6217, 0.1302, 0.9792], ["Y", 0.2603, 1.0, 0.5158], ["O", 0.5247, 0.5389, 0.4843], ["O", 0.6895, 0.4191, 0.6691], ["O", 0.4619, 0.6161, 0.8804], ["Y", 0.0424, 0.0141, 0.7969], ["O", 0.0626, 0.0392, 0.8726], ["O", 0.4498, 0.945, 0.483], ["O", 0.8623, 0.989, 0.7652], ["O", 0.7892, 0.7572, 0.6511], ["O", 0.7321, 0.0897, 0.8702], ["O", 0.7757, 0.5571, 0.9485], ["O", 0.9761, 0.4486, 0.4945], ["O", 0.5583, 0.1025, 0.6174], ["O", 0.8778, 0.8799, 0.4511], ["O", 0.4543, 0.2712, 0.9495], ["O", 0.2408, 0.7949, 0.4901], ["Y", 0.8836, 0.8815, 0.53], ["O", 0.0333, 0.0007, 0.4935], ["Y", 0.1981, 0.3343, 0.8061], ["Y", 0.9208, 0.6599, 0.8141], ["O", 0.2157, 0.4323, 0.5582], ["Y", 0.5779, 0.6327, 0.821], ["Y", 0.199, 0.8515, 0.7119], ["O", 0.5457, 0.9873, 0.7863], ["Y", 0.3348, 0.0887, 0.6098], ["O", 0.1993, 0.9813, 0.9534], ["La", 0.761, 0.7683, 0.9281], ["Y", 0.5395, 0.2969, 0.6462], ["Y", 0.7891, 0.4419, 0.5452], ["Y", 0.7167, 0.9323, 0.8228], ["O", 0.3759, 0.6505, 0.5521], ["O", 0.7043, 0.7672, 0.7792], ["O", 0.208, 0.3169, 0.8806], ["Y", 0.3678, 0.9913, 0.8143], ["O", 0.177, 0.6537, 0.6133], ["O", 0.0204, 0.857, 0.6789], ["O", 0.8857, 0.3831, 0.7282], ["O", 0.8667, 0.8167, 0.8643], ["O", 0.3433, 0.1899, 0.7914], ["O", 0.603, 0.8225, 0.8695], ["Y", 0.4625, 0.4692, 0.5483], ["La", 0.5524, 0.7663, 0.5271], ["Y", 0.8803, 0.338, 0.8066], ["O", 0.5976, 0.3308, 0.5742], ["O", 0.5458, 0.4796, 0.7696], ["Y", 0.5608, 0.1578, 0.8989], ["O", 0.0408, 0.4805, 0.8022], ["O", 0.2368, 0.3779, 0.7324], ["Y", 0.53, 0.2843, 0.7869], ["O", 0.1427, 0.1266, 0.5805], ["O", 0.2735, 0.8285, 0.8614], ["O", 0.0574, 0.4569, 0.6596], ["O", 0.3147, 0.4895, 0.8243], ["O", 0.2001, 0.1997, 0.4837], ["Y", 0.2175, 0.1344, 0.9095], ["Y", 0.6569, 0.6099, 0.6326], ["Y", 0.5925, 0.1422, 0.5442], ["O", 0.7383, 0.2809, 0.4969], ["O", 0.4267, 0.5249, 0.6376], ["O", 0.2004, 0.6544, 0.7403], ["Y", 0.7622, 0.1284, 0.7236]]}, "definitions": "The barrier for holes is the channel's valence edge less the insulator's, and that for electrons is the insulator's conduction edge less the channel's. By our own rule, the glass's valence edge passes over one filled level for every 20 anions, which in oxides usually puts it 0.2 to 0.7 eV under the highest, and with nitrogen can put it further. Its conduction edge passes over up to as many empty levels that are spread over fewer than ten atoms.", "run_times": ["r²SCAN and HSE06 on the channel's crystal in our DFT code (8 atoms): 26 s on 16 vCPUs (Intel Xeon).", "melt, quench and vibrations of the glass with PET-MAD, 6 runs (100 atoms): 885 to 1,551 s each on 4 vCPUs (AMD EPYC, Intel Xeon).", "r²SCAN relaxation of the glass in our DFT code, 6 runs (100 atoms): 104 to 495 s each on 16 vCPUs (AMD EPYC, Intel Xeon).", "levels of the glass in our DFT code, once with HSE06 and twice with dielectric-dependent PBE0, 6 runs (100 atoms): 211 to 516 s each on 16 vCPUs (AMD EPYC, Intel Xeon).", "melt and quench of the insulator on the channel with PET-MAD, 4 runs (209 atoms): 1,076 to 1,095 s each on 16 vCPUs (AMD EPYC).", "r²SCAN dynamics of the stack in our DFT code, 156 runs (209 atoms): 399 to 2,729 s each on 16 vCPUs (AMD EPYC, Intel Xeon).", "r²SCAN relaxation of the stack in our DFT code, 8 runs (209 atoms): 94 to 303 s each on 16 vCPUs (AMD EPYC, Intel Xeon)."]}